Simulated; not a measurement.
{"formula": "Cs2La2CeS6", "space_group": "C2/m", "property": "lattice thermal conductivity", "of": {"temperature_K": 600}, "method": {"name": "the phonons' Boltzmann equation with three-phonon, four-phonon and isotope scattering, and wave-like tunnelling between branches, on forces from r²SCAN+rVV10", "program": "The DFT code, phono3py 4.13 and FourPhonon 1.3, with our own scripts for the force constants", "known_error": "In our test of r²SCAN near 300 K on 7 crystals with such strongly damped phonons, it was typically a factor of 1.4 from the measured value, and mostly too low."}, "notes": ["La and Ce are ordered here on sites with like surroundings, over which a real sample may mix them at random. The conductivity is the ordered model's. Scattering by disorder is left out, so the disordered alloy's may be several times lower, above all where it mixes unlike masses.", "The conductivity is a mean over directions, for the perfect lattice as it is at 0 K, whether or not that survives to this temperature.", "The force constants were fitted to the forces in 128 randomly displaced supercells, with Born charges found by perturbation theory with r²SCAN.", "The strongest bonds set the cubic forces' share, which says little of a loosely held atom.", "The carriers' medians are weighted by the heat that each mode carries, and that of the free path needn't be the product of the other two. These medians follow whichever modes still carry the heat, so more scattering can raise them.", "The carriers' speed along a direction is only its part that way, and the figures that name no direction are of the mean.", "Branches are counted from the lowest at each wavevector.", "The phonons' mesh has 810 wavevectors, and a listed mode's share of the heat is that of all its equivalent wavevectors together. The modes nearest Γ also stand for the longer waves that the mesh misses, so their shares, and those of the lowest frequencies, depend on the mesh. The four-phonon rates are sampled at random, so the lifetime and share of a mode that is scattered mostly that way can be far off.", "Tunnelling between branches is in the conductivity, and is left out of the shares of the heat and of the medians.", "An element's sites are numbered in the order in which the structure lists them.", "Wavevectors q are in the reciprocal axes of the conventional cell.", "The remaining notes are on the crystal's structure and ground state.", "r²SCAN leaves the 4f electron of trivalent Ce at the Fermi level, which can make an insulator a metal. A partly filled 4f shell has several states in r²SCAN, and a calculation can end in one that is up to 0.1 eV per atom above the lowest.", "The gap in r²SCAN+rVV10 is typically 20 to 30% too narrow, by our tests."], "caution": "Some of these results are doubtful; see the notes after them.", "values": {"conductivity_W_per_m_K": 1.1, "conductivity_by_axis_W_per_m_K": {"a": 1.3, "b": 1.2, "c": 0.72}, "principal_conductivities_W_per_m_K": [0.64, 1.2, 1.4], "isotopically_pure_conductivity_W_per_m_K": 1.1, "conductivity_in_100_nm_grains_W_per_m_K": 0.94, "conductivity_by_axis_within_one_100_nm_grain_W_per_m_K": {"a": 1.2, "b": 1.1, "c": 0.61}, "frequency_below_which_heat_is_carried_in_100_nm_grains_cm-1": {"50%": 63, "90%": 117}, "percent_of_heat_by_the_lowest_three_branches_in_100_nm_grains": 35, "lattice_thermal_diffusivity_mm2_per_s": 0.89, "isochoric_heat_capacity_MJ_per_m3_K": 1.2, "heat_carriers": {"median_free_path_nm": 5.4, "median_speed_km_per_s": 2.0, "median_lifetime_ps": 3.2, "percent_of_heat_capacity_that_carries_half_the_heat": 4.2}, "heat_carriers_along_the_best_direction": {"median_speed_km_per_s": 1.6, "median_lifetime_ps": 2.9, "percent_of_heat_capacity_that_carries_half_the_heat": 2.7}, "heat_carriers_along_the_worst_direction": {"median_speed_km_per_s": 1.2, "median_lifetime_ps": 5.2, "percent_of_heat_capacity_that_carries_half_the_heat": 0.71}, "frequency_below_which_heat_is_carried_cm-1": {"50%": 59, "90%": 115}, "percent_of_heat_by_frequency_cm-1": {"0 to 20": 15, "20 to 40": 23, "40 to 60": 13, "60 to 80": 14, "80 to 100": 14, "100 to 120": 13, "120 to 140": 4, "over 140": 4}, "percent_of_heat_by_branch": {"1": 12, "2": 15, "3": 14, "4": 3, "5": 4, "6": 4, "7 to 33": 48}, "modes_that_carry_the_most_heat": [{"branch": 3, "at": "q = (1/9, 0, 0)", "equivalent_wavevectors": 2, "frequency_cm-1": 21, "speed_km_per_s": 3.8, "lifetime_ps": 24, "percent_of_heat": 1.9}, {"branch": 3, "at": "q = (0, 0, 1/9)", "equivalent_wavevectors": 2, "frequency_cm-1": 16, "speed_km_per_s": 3.5, "lifetime_ps": 30, "percent_of_heat": 1.7}, {"branch": 2, "at": "q = (1/9, 0, −1/9)", "equivalent_wavevectors": 2, "frequency_cm-1": 12, "speed_km_per_s": 2.1, "lifetime_ps": 59, "percent_of_heat": 1.4}, {"branch": 3, "at": "q = (0, 1/5, 0)", "equivalent_wavevectors": 2, "frequency_cm-1": 22, "speed_km_per_s": 3.9, "lifetime_ps": 15, "percent_of_heat": 1.3}, {"branch": 2, "at": "q = (0, 1/5, 1/9)", "equivalent_wavevectors": 4, "frequency_cm-1": 16, "speed_km_per_s": 2.4, "lifetime_ps": 24, "percent_of_heat": 1.3}, {"branch": 1, "at": "q = (0, 1/5, 1/9)", "equivalent_wavevectors": 4, "frequency_cm-1": 15, "speed_km_per_s": 2.3, "lifetime_ps": 23, "percent_of_heat": 1.1}, {"branch": 2, "at": "q = (0, 1/5, 0)", "equivalent_wavevectors": 2, "frequency_cm-1": 13, "speed_km_per_s": 2.5, "lifetime_ps": 27, "percent_of_heat": 1.0}, {"branch": 2, "at": "q = (1/9, 1/5, 0)", "equivalent_wavevectors": 4, "frequency_cm-1": 18, "speed_km_per_s": 2.3, "lifetime_ps": 18, "percent_of_heat": 0.9}], "heat_capacity_weighted_anharmonic_linewidth_percent_of_frequency": 4.0, "cubic_forces_at_classical_thermal_displacements_percent_of_harmonic": 29, "four_phonon_percent_of_heat_carrying_phonons_scattering": 16, "tunnelling_percent_of_conductivity": 14}, "structure": {"cell": {"a": 7.332, "b": 12.617, "c": 8.477, "beta": 106.99}, "sites": [["Cs", "4g", 0, 0.17, 0], ["La", "4h", 0, 0.3342, 0.5], ["Ce", "2c", 0, 0, 0.5], ["S", "4i", 0.253, 0, 0.3188], ["S", "8j", 0.2195, 0.1602, 0.6809]], "relaxed_in": "r²SCAN+rVV10", "starting_structure": "a calculated one from the Alexandria database"}, "ground_state": {"method": "r²SCAN+rVV10", "program": "dft", "energy_above_hull_meV_per_atom": 42, "magnetic_order": "none"}, "notes_on_the_results": {"notes": ["The direction of the lowest principal value lies 3° from the normal to a and b.", "The conductivity would be 19% higher without four-phonon scattering, and unchanged in the relaxation-time approximation.", "Our own correction for the longest sound waves, which phono3py's mesh samples poorly, gives 7% of the conductivity.", "The grains' walls are taken to scatter every phonon. The conductivity in grains includes 0.15 W/(m K) of tunnelling, which was calculated again with the walls' scattering added to the modes' widths. The values by axis within one grain include tunnelling.", "Tunnelling isn't calculated again for the mean values without four-phonon scattering and with one isotope of each element, but is held at 0.14 W/(m K).", "By the fitted force constants, the lowest optical mode at Γ is 50 cm⁻¹, moving the atoms mostly along a, with 68% of its kinetic energy on Cs, 14% on La and 11% on Ce; and the lowest mode of the waves that double the cell, at q = (0, 0, 1/2), is 29 cm⁻¹, moving the atoms mostly along b, with 50% of its kinetic energy on La, 28% on S (19% on S2) and 21% on Ce. Under 40 cm⁻¹ the fit can be off by tens of cm⁻¹, and can hide a weak instability. A mode can be low because its atoms are heavy, so these shares needn't show which atom is held most loosely.", "At 600 K its phonons are strongly damped. Heat then also shifts their frequencies, which is left out, and can change the value by a third or more.", "A separate calculation of its harmonic spectrum, by frozen waves, found no imaginary mode at its own wavevectors.", "The remaining notes are on the crystal's structure and ground state.", "Its Ce comes out tetravalent, with no moment, which is doubtful in a compound without N, O, F or Cl: in our tests Ce was trivalent in all 30 such compounds that had a gap and a measured structure, though most of their formulas ask for that. So the real crystal, if it exists, may have moments on Ce, and then a narrower gap or none, whatever the method's usual error."]}, "run_times": {"this_property": ["Drawing of randomly displaced supercells: 1 s on 4 vCPUs (AMD EPYC).", "r²SCAN+rVV10 single point, 132 runs: from 5 s (33 atoms, 6 k-points) to 43 s (55 atoms, 12 k-points) on 16 vCPUs, summing to 44 min.", "r²SCAN DFPT permittivity and Born charges with their ground state (11 atoms, 63 k-points, 128-point k-mesh for the field's response in a reduced basis, 256-point k-mesh for the sum of the electric susceptibility): 4.7 min on 16 vCPUs (Intel Xeon).", "phono3py and FourPhonon, phonon Boltzmann transport with three-phonon scattering and randomly sampled four-phonon processes, after a fit of force constants to given forces (11 atoms, 810 three-phonon q-points): 8.8 min on 16 vCPUs (AMD EPYC).", "Together these used 15 vCPU-hours."]}}